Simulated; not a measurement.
{"formula": "YCuSnTe2Se", "space_group": "Cmcm", "property": "Bader charges", "method": {"name": "r²SCAN+rVV10, with Bader's analysis of the density", "program": "our DFT code", "known_error": "In our tests on over 100 crystals, our DFT code's and VASP's mean charges of an element differed by 0.01 e in the median, and by about 0.3 e at most, in perchlorates, where our DFT code's match a calculation with all the electrons."}, "notes": ["A Bader charge is not an oxidation state: in a salt it's usually smaller, and in an alloy it also counts how the atoms share the space.", "Our own script averages the atoms' charges, and gives any maximum of the density on a bond between two like atoms of a non-metal or metalloid to those atoms.", "The values leave out spin–orbit coupling.", "The remaining notes are on the crystal's structure and ground state.", "r²SCAN+rVV10 puts Cu's and Ag's filled d levels too high, so such a compound's gap is typically 0.6 to 1.1 eV too narrow, and can close.", "With spin–orbit coupling a gap in r²SCAN+rVV10 is usually too narrow, so it needn't be nearer the real one than the gap without."], "structure": {"cell": {"a": 4.182, "b": 14.206, "c": 10.54}, "sites": [["Y", "4a", 0, 0, 0], ["Cu", "4c", 0, 0.4765, 0.25], ["Sn", "4c", 0, 0.7398, 0.25], ["Te", "8f", 0, 0.3514, 0.067], ["Se", "4c", 0, 0.0752, 0.25]], "relaxed_in": "r²SCAN+rVV10", "starting_structure": "a calculated one from the Open Quantum Materials Database"}, "values": {"mean_charges_e": {"Y": 1.84, "Cu": 0.19, "Sn": 0.9, "Te": -0.92, "Se": -1.09}, "mean_basin_volumes_Å3": {"Y": 15.5, "Cu": 15.4, "Sn": 24.4, "Te": 36.3, "Se": 28.7}}, "ground_state": {"method": "r²SCAN+rVV10", "program": "our DFT code", "energy_above_hull_meV_per_atom": 91, "magnetic_order": "none"}, "run_times": {"this_property": ["Our DFT code, r²SCAN+rVV10 single point with Bader charges (12 atoms, 144 k-points): 44 s on 4 vCPUs (AMD EPYC)."]}}